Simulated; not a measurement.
{"formula": "LaYTeS", "space_group": "R3m", "property": "band gap", "method": {"name": "HSE06, without phonons or spin–orbit coupling, but for the values that name the coupling", "program": "dft", "known_error": "In our tests HSE06 closed several narrow gaps, of up to 0.3 eV, and an optical one of 0.75 eV. A zero can also be false where the real crystal has a lower symmetry."}, "notes": ["The calculation keeps the crystal's symmetry, so it could miss a gap that needs orbitals or charges to order, or atoms to pair."], "structure": {"cell": {"a": 4.109, "c": 22.176}, "sites": [["La", "3a", 0, 0, 0], ["Y", "3a", 0, 0, 0.194], ["Te", "3a", 0, 0, 0.4346], ["S", "3a", 0, 0, 0.5935]], "relaxed_in": "r²SCAN+rVV10", "starting_structure": "a calculated one from the Alexandria database"}, "values": {"band_gap_eV": 0.0, "band_gap_with_spin_orbit_eV": 0.0}, "ground_state": {"method": "r²SCAN+rVV10", "program": "dft", "energy_above_hull_meV_per_atom": 53, "band_gap_eV": 0.0, "band_gap_with_spin_orbit_eV": 0.0, "magnetic_order": "none"}, "notes_on_the_results": {"notes": ["The valence and conduction bands overlap, by at least 0.45 eV.", "When HSE06 is made self-consistent with spin–orbit coupling, any gap is still under 0.05 eV."]}, "run_times": {"this_property": ["HSE06 single point with band energies (4 atoms, 196 k-points, bands at 10 k-points): 23 s on 16 vCPUs (AMD EPYC).", "HSE06+SOC single point with band energies (4 atoms, 196 k-points, bands at 2 k-points): 2.7 min on 16 vCPUs (AMD EPYC).", "Together these used 50 vCPU-minutes."]}}